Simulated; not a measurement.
{"material": "amorphous Sc₀.₆Tm₀.₄O₁.₀₉N₀.₂₇ on GaN", "family": "amorphous insulators on GaN and silicon carbide", "design": {"channel": "GaN", "host": "Sc", "guest": "Tm", "share": 0.4, "nitrogen": 0.2}, "what": "one periodic stack of amorphous Sc₀.₆Tm₀.₄O₁.₀₉N₀.₂₇ and GaN(0001), with two interfaces", "formula": "Ga120Sc28Tm19H18N135O57", "method": "Quenched from the melt with the learned potential PET-MAD, and partly relaxed in r²SCAN (our DFT code) with the channel's inner planes held. The barriers use this stack's line-up, HSE06 edges for the channel, and dielectric-dependent PBE0 edges for the vibrating glass. The channel is two mirrored halves, whose backs are capped with hydrogen and face each other across a gap.", "check_against_measurements": {"summary": "Barriers for holes were compared with 18 photoemission values from three groups, mostly of simple oxides on GaN. A change of insulator within one group's values was 0.63 eV off, against 1.03 eV for predicting no change, but among the metal oxides alone it was hardly better than predicting no change. Barriers for electrons failed the same check (1.6 eV off, no better than no change), and oxynitrides, the interface's own dipole and the other properties are unchecked.", "properties": {"barrier for holes": {"bar": "missed, with an error in a change of 0.63 eV, where 0.5 was allowed and predicting no change gives 1.03", "least_change_taken_as_resolved": "0.65 eV"}}, "failed": {"barrier for electrons": "an error in a change of 1.63 eV, against a bar of 0.50 and 1.60 for predicting no change"}}, "known_limit": "Against 12 measured cases on GaN and SiC, ten of this method's conduction edges were within about 0.8 eV, as often high as low. MgO's was about 3 eV too low, and that of an oxide of Al and Ti 1.5 eV too high. So a change in the barrier for electrons between insulators was no better than predicting none. Where our DFT code holds a lanthanide's 4f shell in the core, it uses pslibrary's PAW files with an added f projector. That projector was set by agreement with VASP, so a repeat in VASP isn't wholly independent.", "caveats": ["The learned potential treated Tm as Lu. DFT has Tm with its 4f shell in the core, so the edges leave out any 4f levels.", "By our own rule, a cell is partly crystallised if its cations' strongest Bragg peak is over half a perfect crystal's. Glassy ones have 0.15 to 0.4 of it, and some lie between.", "The hybrid's gaps of these glasses can miss those of real films by about 2 eV either way. Silica's is 9.9 eV against a measured 8.9 (Afanas'ev and Stesmans, 2000), and MgO's barriers on GaN are 2.3 eV for holes and 0.1 for electrons, against a measured 1.2 and 2.8 (Supardan and colleagues, 2019)."], "quench_ps": 13.8, "partly_crystallised": false, "strongest_bragg_peak_of_the_cations": 0.319, "barriers_ev": {"electrons": 1.605, "holes": -0.396}, "r2scan_gap_at_one_k_point_ev": 0.978, "largest_force_left_ev_angstrom": 0.049, "structure_from_learned_potential": {"lattice_angstrom": [[9.567, 5.524, 0.0], [-9.567, 5.524, 0.0], [0.0, 0.0, 46.805]], "sites_fractional": [["Ga", 0.9943, 0.5055, 0.6035], ["Ga", 0.1684, 0.8425, 0.5926], ["Ga", 0.0005, 0.0012, 0.6045], ["Ga", 0.1601, 0.3326, 0.5924], ["Ga", 0.3352, 0.6697, 0.5931], ["Ga", 0.3376, 0.1816, 0.6044], ["Ga", 0.503, 0.506, 0.5973], ["Ga", 0.6692, 0.8464, 0.6015], ["Ga", 0.4975, 0.0062, 0.6014], ["Ga", 0.6708, 0.3323, 0.5996], ["Ga", 0.8274, 0.6704, 0.5991], ["Ga", 0.8372, 0.168, 0.5989], ["N", 0.1665, 0.6708, 0.5872], ["N", 0.3339, 0.0118, 0.5864], ["N", 0.1654, 0.1674, 0.5871], ["N", 0.329, 0.5002, 0.5845], ["N", 0.4984, 0.839, 0.5863], ["N", 0.5039, 0.3381, 0.586], ["N", 0.6648, 0.6775, 0.5849], ["N", 0.839, 0.0026, 0.5859], ["N", 0.6669, 0.162, 0.5854], ["N", 0.8343, 0.5058, 0.5855], ["N", 0.9991, 0.8371, 0.586], ["N", 0.9987, 0.3433, 0.5855], ["Ga", 0.1644, 0.6652, 0.5431], ["Ga", 0.336, 0.004, 0.5439], ["Ga", 0.1664, 0.1636, 0.5444], ["Ga", 0.3341, 0.4997, 0.542], ["Ga", 0.5028, 0.8365, 0.5437], ["Ga", 0.5007, 0.3331, 0.5444], ["Ga", 0.6671, 0.6688, 0.5437], ["Ga", 0.8345, 0.9999, 0.5445], ["Ga", 0.6669, 0.1662, 0.544], ["Ga", 0.8329, 0.5004, 0.5443], ["Ga", 0.9974, 0.8339, 0.5436], ["Ga", 0.9977, 0.3344, 0.5433], ["N", 0.0, 0.5, 0.5303], ["N", 0.1667, 0.8333, 0.5303], ["N", 0.0, 0.0, 0.5303], ["N", 0.1667, 0.3333, 0.5303], ["N", 0.3333, 0.6667, 0.5303], ["N", 0.3333, 0.1667, 0.5303], ["N", 0.5, 0.5, 0.5303], ["N", 0.6667, 0.8333, 0.5303], ["N", 0.5, 0.0, 0.5303], ["N", 0.6667, 0.3333, 0.5303], ["N", 0.8333, 0.6667, 0.5303], ["N", 0.8333, 0.1667, 0.5303], ["Ga", 0.0, 0.5, 0.4885], ["Ga", 0.1667, 0.8333, 0.4885], ["Ga", 0.0, 0.0, 0.4885], ["Ga", 0.1667, 0.3333, 0.4885], ["Ga", 0.3333, 0.6667, 0.4885], ["Ga", 0.3333, 0.1667, 0.4885], ["Ga", 0.5, 0.5, 0.4885], ["Ga", 0.6667, 0.8333, 0.4885], ["Ga", 0.5, 0.0, 0.4885], ["Ga", 0.6667, 0.3333, 0.4885], ["Ga", 0.8333, 0.6667, 0.4885], ["Ga", 0.8333, 0.1667, 0.4885], ["N", 0.1667, 0.6667, 0.4748], ["N", 0.3333, 1.0, 0.4748], ["N", 0.1667, 0.1667, 0.4748], ["N", 0.3333, 0.5, 0.4748], ["N", 0.5, 0.8333, 0.4748], ["N", 0.5, 0.3333, 0.4748], ["N", 0.6667, 0.6667, 0.4748], ["N", 0.8333, 1.0, 0.4748], ["N", 0.6667, 0.1667, 0.4748], ["N", 0.8333, 0.5, 0.4748], ["N", 0.0, 0.8333, 0.4748], ["N", 1.0, 0.3333, 0.4748], ["Ga", 0.1667, 0.6667, 0.433], ["Ga", 0.3333, 1.0, 0.433], ["Ga", 0.1667, 0.1667, 0.433], ["Ga", 0.3333, 0.5, 0.433], ["Ga", 0.5, 0.8333, 0.433], ["Ga", 0.5, 0.3333, 0.433], ["Ga", 0.6667, 0.6667, 0.433], ["Ga", 0.8333, 1.0, 0.433], ["Ga", 0.6667, 0.1667, 0.433], ["Ga", 0.8333, 0.5, 0.433], ["Ga", 0.0, 0.8333, 0.433], ["Ga", 1.0, 0.3333, 0.433], ["N", 0.0, 0.5, 0.4193], ["N", 0.1667, 0.8333, 0.4193], ["N", 0.0, 0.0, 0.4193], ["N", 0.1667, 0.3333, 0.4193], ["N", 0.3333, 0.6667, 0.4193], ["N", 0.3333, 0.1667, 0.4193], ["N", 0.5, 0.5, 0.4193], ["N", 0.6667, 0.8333, 0.4193], ["N", 0.5, 0.0, 0.4193], ["N", 0.6667, 0.3333, 0.4193], ["N", 0.8333, 0.6667, 0.4193], ["N", 0.8333, 0.1667, 0.4193], ["Ga", 0.0, 0.5, 0.3775], ["Ga", 0.1667, 0.8333, 0.3775], ["Ga", 0.0, 0.0, 0.3775], ["Ga", 0.1667, 0.3333, 0.3775], ["Ga", 0.3333, 0.6667, 0.3775], ["Ga", 0.3333, 0.1667, 0.3775], ["Ga", 0.5, 0.5, 0.3775], ["Ga", 0.6667, 0.8333, 0.3775], ["Ga", 0.5, 0.0, 0.3775], ["Ga", 0.6667, 0.3333, 0.3775], ["Ga", 0.8333, 0.6667, 0.3775], ["Ga", 0.8333, 0.1667, 0.3775], ["N", 0.1667, 0.6667, 0.3638], ["N", 0.3333, 1.0, 0.3638], ["N", 0.1667, 0.1667, 0.3638], ["N", 0.3333, 0.5, 0.3638], ["N", 0.5, 0.8333, 0.3638], ["N", 0.5, 0.3333, 0.3638], ["N", 0.6667, 0.6667, 0.3638], ["N", 0.8333, 1.0, 0.3638], ["N", 0.6667, 0.1667, 0.3638], ["N", 0.8333, 0.5, 0.3638], ["N", 0.0, 0.8333, 0.3638], ["N", 1.0, 0.3333, 0.3638], ["H", 0.3333, 1.0, 0.342], ["H", 0.1667, 0.1667, 0.342], ["H", 0.3333, 0.5, 0.342], ["H", 0.5, 0.8333, 0.342], ["H", 0.6667, 0.6667, 0.342], ["H", 0.6667, 0.1667, 0.342], ["H", 0.8333, 0.5, 0.342], ["H", 0.0, 0.8333, 0.342], ["H", 1.0, 0.3333, 0.342], ["Ga", 0.0049, 0.5049, 0.9993], ["Ga", 0.1728, 0.8422, 0.998], ["Ga", 0.0019, 0.016, 0.0029], ["Ga", 0.1486, 0.3187, 0.9996], ["Ga", 0.3381, 0.6696, 0.9976], ["Ga", 0.34, 0.1728, 0.0001], ["Ga", 0.5007, 0.5014, 0.9981], ["Ga", 0.673, 0.8347, 0.0013], ["Ga", 0.509, 0.0057, 0.0012], ["Ga", 0.6722, 0.3339, 0.9969], ["Ga", 0.8376, 0.6677, 0.0009], ["Ga", 0.8505, 0.1716, 0.0002], ["N", 0.1722, 0.6739, 0.0118], ["N", 0.3394, 0.0049, 0.0135], ["N", 0.1741, 0.1704, 0.0149], ["N", 0.3255, 0.4947, 0.0109], ["N", 0.5033, 0.8329, 0.0131], ["N", 0.5061, 0.3379, 0.0134], ["N", 0.6685, 0.6664, 0.0139], ["N", 0.8319, 0.9995, 0.0162], ["N", 0.6789, 0.1705, 0.0129], ["N", 0.8383, 0.502, 0.0136], ["N", 0.0048, 0.8435, 0.0119], ["N", 0.0026, 0.3439, 0.0157], ["Ga", 0.1674, 0.6673, 0.0544], ["Ga", 0.3338, 0.0006, 0.0552], ["Ga", 0.1687, 0.1679, 0.0563], ["Ga", 0.3322, 0.4992, 0.0541], ["Ga", 0.5, 0.8329, 0.0552], ["Ga", 0.5016, 0.3345, 0.0548], ["Ga", 0.6666, 0.666, 0.0554], ["Ga", 0.8325, 0.9999, 0.0569], ["Ga", 0.6691, 0.1684, 0.0548], ["Ga", 0.8337, 0.499, 0.0551], ["Ga", 0.001, 0.8344, 0.055], ["Ga", 0.0004, 0.3351, 0.0563], ["N", 0.0, 0.5, 0.0692], ["N", 0.1667, 0.8333, 0.0692], ["N", 0.0, 0.0, 0.0692], ["N", 0.1667, 0.3333, 0.0692], ["N", 0.3333, 0.6667, 0.0692], ["N", 0.3333, 0.1667, 0.0692], ["N", 0.5, 0.5, 0.0692], ["N", 0.6667, 0.8333, 0.0692], ["N", 0.5, 0.0, 0.0692], ["N", 0.6667, 0.3333, 0.0692], ["N", 0.8333, 0.6667, 0.0692], ["N", 0.8333, 0.1667, 0.0692], ["Ga", 0.0, 0.5, 0.111], ["Ga", 0.1667, 0.8333, 0.111], ["Ga", 0.0, 0.0, 0.111], ["Ga", 0.1667, 0.3333, 0.111], ["Ga", 0.3333, 0.6667, 0.111], ["Ga", 0.3333, 0.1667, 0.111], ["Ga", 0.5, 0.5, 0.111], ["Ga", 0.6667, 0.8333, 0.111], ["Ga", 0.5, 0.0, 0.111], ["Ga", 0.6667, 0.3333, 0.111], ["Ga", 0.8333, 0.6667, 0.111], ["Ga", 0.8333, 0.1667, 0.111], ["N", 0.1667, 0.6667, 0.1247], ["N", 0.3333, 1.0, 0.1247], ["N", 0.1667, 0.1667, 0.1247], ["N", 0.3333, 0.5, 0.1247], ["N", 0.5, 0.8333, 0.1247], ["N", 0.5, 0.3333, 0.1247], ["N", 0.6667, 0.6667, 0.1247], ["N", 0.8333, 1.0, 0.1247], ["N", 0.6667, 0.1667, 0.1247], ["N", 0.8333, 0.5, 0.1247], ["N", 0.0, 0.8333, 0.1247], ["N", 1.0, 0.3333, 0.1247], ["Ga", 0.1667, 0.6667, 0.1665], ["Ga", 0.3333, 1.0, 0.1665], ["Ga", 0.1667, 0.1667, 0.1665], ["Ga", 0.3333, 0.5, 0.1665], ["Ga", 0.5, 0.8333, 0.1665], ["Ga", 0.5, 0.3333, 0.1665], ["Ga", 0.6667, 0.6667, 0.1665], ["Ga", 0.8333, 1.0, 0.1665], ["Ga", 0.6667, 0.1667, 0.1665], ["Ga", 0.8333, 0.5, 0.1665], ["Ga", 0.0, 0.8333, 0.1665], ["Ga", 1.0, 0.3333, 0.1665], ["N", 0.0, 0.5, 0.1801], ["N", 0.1667, 0.8333, 0.1801], ["N", 0.0, 0.0, 0.1801], ["N", 0.1667, 0.3333, 0.1801], ["N", 0.3333, 0.6667, 0.1801], ["N", 0.3333, 0.1667, 0.1801], ["N", 0.5, 0.5, 0.1801], ["N", 0.6667, 0.8333, 0.1801], ["N", 0.5, 0.0, 0.1801], ["N", 0.6667, 0.3333, 0.1801], ["N", 0.8333, 0.6667, 0.1801], ["N", 0.8333, 0.1667, 0.1801], ["Ga", 0.0, 0.5, 0.222], ["Ga", 0.1667, 0.8333, 0.222], ["Ga", 0.0, 0.0, 0.222], ["Ga", 0.1667, 0.3333, 0.222], ["Ga", 0.3333, 0.6667, 0.222], ["Ga", 0.3333, 0.1667, 0.222], ["Ga", 0.5, 0.5, 0.222], ["Ga", 0.6667, 0.8333, 0.222], ["Ga", 0.5, 0.0, 0.222], ["Ga", 0.6667, 0.3333, 0.222], ["Ga", 0.8333, 0.6667, 0.222], ["Ga", 0.8333, 0.1667, 0.222], ["N", 0.1667, 0.6667, 0.2356], ["N", 0.3333, 1.0, 0.2356], ["N", 0.1667, 0.1667, 0.2356], ["N", 0.3333, 0.5, 0.2356], ["N", 0.5, 0.8333, 0.2356], ["N", 0.5, 0.3333, 0.2356], ["N", 0.6667, 0.6667, 0.2356], ["N", 0.8333, 1.0, 0.2356], ["N", 0.6667, 0.1667, 0.2356], ["N", 0.8333, 0.5, 0.2356], ["N", 0.0, 0.8333, 0.2356], ["N", 1.0, 0.3333, 0.2356], ["H", 0.3333, 1.0, 0.2574], ["H", 0.1667, 0.1667, 0.2574], ["H", 0.3333, 0.5, 0.2574], ["H", 0.5, 0.8333, 0.2574], ["H", 0.6667, 0.6667, 0.2574], ["H", 0.6667, 0.1667, 0.2574], ["H", 0.8333, 0.5, 0.2574], ["H", 0.0, 0.8333, 0.2574], ["H", 1.0, 0.3333, 0.2574], ["O", 0.5965, 0.1044, 0.866], ["Sc", 0.7845, 0.4996, 0.6561], ["N", 0.0056, 0.9845, 0.6449], ["Sc", 0.7316, 0.1465, 0.8328], ["N", 0.122, 0.8715, 0.8038], ["O", 0.6013, 0.7856, 0.7919], ["Tm", 0.6795, 0.5798, 0.7113], ["O", 0.7599, 0.025, 0.7419], ["O", 0.7445, 0.3621, 0.7352], ["O", 0.0175, 0.4977, 0.9585], ["N", 0.9907, 0.5158, 0.6438], ["O", 0.3609, 0.6901, 0.9569], ["O", 0.405, 0.4487, 0.7887], ["O", 0.9434, 0.9377, 0.8553], ["Sc", 0.244, 0.4437, 0.8669], ["O", 0.2236, 0.2514, 0.8547], ["O", 0.7555, 0.6873, 0.8664], ["Sc", 0.9501, 0.7992, 0.6675], ["N", 0.7009, 0.3092, 0.6379], ["Sc", 0.8895, 0.1369, 0.7789], ["O", 0.0711, 0.1707, 0.9134], ["O", 0.6791, 0.503, 0.9139], ["O", 0.5944, 0.4085, 0.8589], ["O", 0.3729, 0.1307, 0.8382], ["O", 0.3093, 0.685, 0.7935], ["Tm", 0.4601, 0.7414, 0.8301], ["Sc", 0.3874, 0.9993, 0.8702], ["O", 0.0456, 0.3018, 0.761], ["N", 0.6958, 0.1444, 0.7875], ["Tm", 0.5622, 0.9214, 0.7643], ["O", 0.9086, 0.1826, 0.6361], ["O", 0.9215, 0.9652, 0.7772], ["Sc", 0.412, 0.4112, 0.6666], ["Tm", 0.5259, 0.9138, 0.6708], ["O", 0.3753, 0.8846, 0.9116], ["O", 0.6346, 0.435, 0.8018], ["Tm", 0.1873, 0.6911, 0.931], ["O", 0.8013, 0.6995, 0.8066], ["O", 0.2716, 0.4918, 0.7346], ["Sc", 0.6385, 0.7003, 0.6562], ["O", 0.7621, 0.0225, 0.915], ["O", 0.231, 0.3163, 0.6865], ["O", 0.3419, 0.702, 0.6674], ["O", 0.8786, 0.8447, 0.9152], ["Tm", 0.7545, 0.3672, 0.7801], ["O", 0.8741, 0.5992, 0.6949], ["Tm", 0.0122, 0.3284, 0.9293], ["Sc", 0.3786, 0.5481, 0.93], ["Sc", 0.7756, 0.5536, 0.8375], ["O", 0.1534, 0.6504, 0.7111], ["N", 0.3525, 0.2216, 0.6434], ["Sc", 0.1488, 0.6656, 0.6682], ["O", 0.1949, 0.8558, 0.9585], ["O", 0.951, 0.3501, 0.7046], ["O", 0.1492, 0.8464, 0.6743], ["O", 0.4352, 0.1736, 0.9061], ["O", 0.8107, 0.369, 0.8465], ["O", 0.5145, 0.0114, 0.9617], ["Sc", 0.8604, 0.0219, 0.6639], ["Tm", 0.8808, 0.9176, 0.7318], ["Tm", 0.188, 0.1075, 0.6752], ["N", 0.5069, 0.5207, 0.9581], ["Tm", 0.2405, 0.4798, 0.7783], ["Sc", 0.5635, 0.5456, 0.8812], ["N", 0.667, 0.8815, 0.6418], ["Tm", 0.1518, 0.0291, 0.8354], ["Tm", 0.4318, 0.3453, 0.8281], ["O", 0.8473, 0.6593, 0.9617], ["N", 0.9897, 0.1777, 0.9707], ["Tm", 0.6593, 0.2935, 0.8859], ["O", 0.5652, 0.7084, 0.9094], ["N", 0.4455, 0.8643, 0.7233], ["Sc", 0.7025, 0.6795, 0.9409], ["Sc", 0.5081, 0.3481, 0.9401], ["N", 0.6721, 0.3377, 0.9573], ["Tm", 0.8146, 0.8956, 0.8182], ["Sc", 0.9762, 0.792, 0.8831], ["Sc", 0.105, 0.3108, 0.7177], ["O", 0.7268, 0.6851, 0.7496], ["N", 0.6937, 0.1279, 0.6824], ["Sc", 0.9718, 0.7798, 0.7764], ["O", 0.9479, 0.5689, 0.7691], ["N", 0.184, 0.5021, 0.9071], ["Sc", 0.9962, 0.5044, 0.8732], ["O", 0.6603, 0.9099, 0.8449], ["O", 0.3388, 0.83, 0.8465], ["Tm", 0.5568, 0.8874, 0.9344], ["O", 0.4589, 0.0011, 0.6398], ["O", 0.1348, 0.5109, 0.844], ["N", 0.8004, 0.6717, 0.6387], ["O", 0.7117, 0.8554, 0.9616], ["Sc", 0.86, 0.2972, 0.6598], ["O", 0.4799, 0.5439, 0.6342], ["O", 0.865, 0.3631, 0.9055], ["Sc", 0.6133, 0.6052, 0.785], ["Sc", 0.3602, 0.66, 0.71], ["Tm", 0.7575, 0.8835, 0.8818], ["Sc", 0.9118, 0.0174, 0.9376], ["Sc", 0.7577, 0.1908, 0.7211], ["O", 0.3458, 0.0889, 0.6989], ["Sc", 0.9531, 0.5279, 0.7264], ["O", 0.0092, 0.6513, 0.9057], ["O", 0.981, 0.6556, 0.8501], ["O", 0.9925, 0.0928, 0.7021], ["Tm", 0.1644, 0.7156, 0.8204], ["Tm", 0.5166, 0.19, 0.6663], ["O", 0.1779, 0.9716, 0.8795], ["Sc", 0.2419, 0.1852, 0.8947], ["O", 0.8955, 0.1274, 0.8208], ["O", 0.793, 0.805, 0.6903], ["N", 0.4377, 0.5507, 0.8484], ["O", 0.0447, 0.8585, 0.7349], ["Sc", 0.3648, 0.0242, 0.9409], ["O", 0.591, 0.4127, 0.6799], ["O", 0.5147, 0.6068, 0.6927], ["Sc", 0.839, 0.4966, 0.9383], ["O", 0.3787, 0.3963, 0.904], ["O", 0.3387, 0.1761, 0.9603], ["Tm", 0.243, 0.8891, 0.7182]]}, "structure_after_r2scan": {"lattice_angstrom": [[9.567, 5.524, 0.0], [-9.567, 5.524, 0.0], [0.0, 0.0, 46.805]], "sites_fractional": [["Ga", 0.9909, 0.499, 0.6037], ["Ga", 0.1671, 0.839, 0.5936], ["Ga", 0.9979, 0.9961, 0.6047], ["Ga", 0.1589, 0.3291, 0.5932], ["Ga", 0.3341, 0.6666, 0.5947], ["Ga", 0.3351, 0.1773, 0.6046], ["Ga", 0.5005, 0.5019, 0.5976], ["Ga", 0.6668, 0.8418, 0.6021], ["Ga", 0.4955, 0.0021, 0.6015], ["Ga", 0.6683, 0.3269, 0.5999], ["Ga", 0.8247, 0.6652, 0.5996], ["Ga", 0.8344, 0.1635, 0.5993], ["N", 0.1649, 0.667, 0.5876], ["N", 0.3322, 0.008, 0.5863], ["N", 0.1631, 0.1637, 0.5871], ["N", 0.3271, 0.4974, 0.5846], ["N", 0.4968, 0.8353, 0.5864], ["N", 0.5019, 0.3348, 0.5861], ["N", 0.6625, 0.6734, 0.585], ["N", 0.8364, 0.9986, 0.5861], ["N", 0.665, 0.1576, 0.5852], ["N", 0.832, 0.5012, 0.5855], ["N", 0.9971, 0.8323, 0.5861], ["N", 0.9967, 0.338, 0.5856], ["Ga", 0.1646, 0.665, 0.5437], ["Ga", 0.3356, 0.0035, 0.5442], ["Ga", 0.1662, 0.1634, 0.5447], ["Ga", 0.3337, 0.4996, 0.5425], ["Ga", 0.5023, 0.8358, 0.5442], ["Ga", 0.5006, 0.3328, 0.5447], ["Ga", 0.6668, 0.6686, 0.5441], ["Ga", 0.834, 0.9993, 0.5449], ["Ga", 0.6666, 0.1655, 0.5442], ["Ga", 0.8327, 0.5, 0.5446], ["Ga", 0.9973, 0.8333, 0.5441], ["Ga", 0.9975, 0.334, 0.5437], ["N", 0.0, 0.5, 0.5303], ["N", 0.1667, 0.8333, 0.5303], ["N", 0.0, 0.0, 0.5303], ["N", 0.1667, 0.3333, 0.5303], ["N", 0.3333, 0.6667, 0.5303], ["N", 0.3333, 0.1667, 0.5303], ["N", 0.5, 0.5, 0.5303], ["N", 0.6667, 0.8333, 0.5303], ["N", 0.5, 0.0, 0.5303], ["N", 0.6667, 0.3333, 0.5303], ["N", 0.8333, 0.6667, 0.5303], ["N", 0.8333, 0.1667, 0.5303], ["Ga", 0.0, 0.5, 0.4885], ["Ga", 0.1667, 0.8333, 0.4885], ["Ga", 0.0, 0.0, 0.4885], ["Ga", 0.1667, 0.3333, 0.4885], ["Ga", 0.3333, 0.6667, 0.4885], ["Ga", 0.3333, 0.1667, 0.4885], ["Ga", 0.5, 0.5, 0.4885], ["Ga", 0.6667, 0.8333, 0.4885], ["Ga", 0.5, 0.0, 0.4885], ["Ga", 0.6667, 0.3333, 0.4885], ["Ga", 0.8333, 0.6667, 0.4885], ["Ga", 0.8333, 0.1667, 0.4885], ["N", 0.1667, 0.6667, 0.4748], ["N", 0.3333, 1.0, 0.4748], ["N", 0.1667, 0.1667, 0.4748], ["N", 0.3333, 0.5, 0.4748], ["N", 0.5, 0.8333, 0.4748], ["N", 0.5, 0.3333, 0.4748], ["N", 0.6667, 0.6667, 0.4748], ["N", 0.8333, 1.0, 0.4748], ["N", 0.6667, 0.1667, 0.4748], ["N", 0.8333, 0.5, 0.4748], ["N", 0.0, 0.8333, 0.4748], ["N", 1.0, 0.3333, 0.4748], ["Ga", 0.1667, 0.6667, 0.433], ["Ga", 0.3333, 1.0, 0.433], ["Ga", 0.1667, 0.1667, 0.433], ["Ga", 0.3333, 0.5, 0.433], ["Ga", 0.5, 0.8333, 0.433], ["Ga", 0.5, 0.3333, 0.433], ["Ga", 0.6667, 0.6667, 0.433], ["Ga", 0.8333, 1.0, 0.433], ["Ga", 0.6667, 0.1667, 0.433], ["Ga", 0.8333, 0.5, 0.433], ["Ga", 0.0, 0.8333, 0.433], ["Ga", 1.0, 0.3333, 0.433], ["N", 0.0, 0.5, 0.4193], ["N", 0.1667, 0.8333, 0.4193], ["N", 0.0, 0.0, 0.4193], ["N", 0.1667, 0.3333, 0.4193], ["N", 0.3333, 0.6667, 0.4193], ["N", 0.3333, 0.1667, 0.4193], ["N", 0.5, 0.5, 0.4193], ["N", 0.6667, 0.8333, 0.4193], ["N", 0.5, 0.0, 0.4193], ["N", 0.6667, 0.3333, 0.4193], ["N", 0.8333, 0.6667, 0.4193], ["N", 0.8333, 0.1667, 0.4193], ["Ga", 0.0, 0.5, 0.3775], ["Ga", 0.1667, 0.8333, 0.3775], ["Ga", 0.0, 0.0, 0.3775], ["Ga", 0.1667, 0.3333, 0.3775], ["Ga", 0.3333, 0.6667, 0.3775], ["Ga", 0.3333, 0.1667, 0.3775], ["Ga", 0.5, 0.5, 0.3775], ["Ga", 0.6667, 0.8333, 0.3775], ["Ga", 0.5, 0.0, 0.3775], ["Ga", 0.6667, 0.3333, 0.3775], ["Ga", 0.8333, 0.6667, 0.3775], ["Ga", 0.8333, 0.1667, 0.3775], ["N", 0.1667, 0.6667, 0.3638], ["N", 0.3333, 1.0, 0.3638], ["N", 0.1667, 0.1667, 0.3638], ["N", 0.3333, 0.5, 0.3638], ["N", 0.5, 0.8333, 0.3638], ["N", 0.5, 0.3333, 0.3638], ["N", 0.6667, 0.6667, 0.3638], ["N", 0.8333, 1.0, 0.3638], ["N", 0.6667, 0.1667, 0.3638], ["N", 0.8333, 0.5, 0.3638], ["N", 0.0, 0.8333, 0.3638], ["N", 1.0, 0.3333, 0.3638], ["H", 0.3333, 1.0, 0.342], ["H", 0.1667, 0.1667, 0.342], ["H", 0.3333, 0.5, 0.342], ["H", 0.5, 0.8333, 0.342], ["H", 0.6667, 0.6667, 0.342], ["H", 0.6667, 0.1667, 0.342], ["H", 0.8333, 0.5, 0.342], ["H", 0.0, 0.8333, 0.342], ["H", 1.0, 0.3333, 0.342], ["Ga", 0.003, 0.5009, 0.9991], ["Ga", 0.1707, 0.8386, 0.9983], ["Ga", 0.0006, 0.0156, 0.0021], ["Ga", 0.1487, 0.3167, 0.9998], ["Ga", 0.3364, 0.6665, 0.9976], ["Ga", 0.3382, 0.1692, 0.0004], ["Ga", 0.499, 0.4981, 0.9981], ["Ga", 0.6719, 0.8317, 0.0014], ["Ga", 0.5075, 0.0027, 0.0013], ["Ga", 0.6704, 0.3309, 0.997], ["Ga", 0.8367, 0.665, 0.0008], ["Ga", 0.8489, 0.1673, 0.0004], ["N", 0.1705, 0.6704, 0.0118], ["N", 0.338, 0.0016, 0.0137], ["N", 0.1732, 0.1683, 0.015], ["N", 0.3251, 0.4931, 0.0112], ["N", 0.5019, 0.8301, 0.013], ["N", 0.5046, 0.3347, 0.0134], ["N", 0.6675, 0.6635, 0.0138], ["N", 0.8302, 0.9961, 0.0164], ["N", 0.6774, 0.1675, 0.0129], ["N", 0.8375, 0.4995, 0.0136], ["N", 0.0034, 0.8418, 0.0117], ["N", 0.0015, 0.3402, 0.0156], ["Ga", 0.1672, 0.6668, 0.0543], ["Ga", 0.3336, 0.0002, 0.0552], ["Ga", 0.1684, 0.1676, 0.0562], ["Ga", 0.3319, 0.4988, 0.0541], ["Ga", 0.4999, 0.8325, 0.0551], ["Ga", 0.5014, 0.3341, 0.0547], ["Ga", 0.6665, 0.6657, 0.0553], ["Ga", 0.8323, 0.9996, 0.0569], ["Ga", 0.6689, 0.1679, 0.0547], ["Ga", 0.8335, 0.4988, 0.0549], ["Ga", 0.0007, 0.8346, 0.0547], ["Ga", 0.0002, 0.3348, 0.0562], ["N", 0.0, 0.5, 0.0692], ["N", 0.1667, 0.8333, 0.0692], ["N", 0.0, 0.0, 0.0692], ["N", 0.1667, 0.3333, 0.0692], ["N", 0.3333, 0.6667, 0.0692], ["N", 0.3333, 0.1667, 0.0692], ["N", 0.5, 0.5, 0.0692], ["N", 0.6667, 0.8333, 0.0692], ["N", 0.5, 0.0, 0.0692], ["N", 0.6667, 0.3333, 0.0692], ["N", 0.8333, 0.6667, 0.0692], ["N", 0.8333, 0.1667, 0.0692], ["Ga", 0.0, 0.5, 0.111], ["Ga", 0.1667, 0.8333, 0.111], ["Ga", 0.0, 0.0, 0.111], ["Ga", 0.1667, 0.3333, 0.111], ["Ga", 0.3333, 0.6667, 0.111], ["Ga", 0.3333, 0.1667, 0.111], ["Ga", 0.5, 0.5, 0.111], ["Ga", 0.6667, 0.8333, 0.111], ["Ga", 0.5, 0.0, 0.111], ["Ga", 0.6667, 0.3333, 0.111], ["Ga", 0.8333, 0.6667, 0.111], ["Ga", 0.8333, 0.1667, 0.111], ["N", 0.1667, 0.6667, 0.1247], ["N", 0.3333, 1.0, 0.1247], ["N", 0.1667, 0.1667, 0.1247], ["N", 0.3333, 0.5, 0.1247], ["N", 0.5, 0.8333, 0.1247], ["N", 0.5, 0.3333, 0.1247], ["N", 0.6667, 0.6667, 0.1247], ["N", 0.8333, 1.0, 0.1247], ["N", 0.6667, 0.1667, 0.1247], ["N", 0.8333, 0.5, 0.1247], ["N", 0.0, 0.8333, 0.1247], ["N", 1.0, 0.3333, 0.1247], ["Ga", 0.1667, 0.6667, 0.1665], ["Ga", 0.3333, 1.0, 0.1665], ["Ga", 0.1667, 0.1667, 0.1665], ["Ga", 0.3333, 0.5, 0.1665], ["Ga", 0.5, 0.8333, 0.1665], ["Ga", 0.5, 0.3333, 0.1665], ["Ga", 0.6667, 0.6667, 0.1665], ["Ga", 0.8333, 1.0, 0.1665], ["Ga", 0.6667, 0.1667, 0.1665], ["Ga", 0.8333, 0.5, 0.1665], ["Ga", 0.0, 0.8333, 0.1665], ["Ga", 1.0, 0.3333, 0.1665], ["N", 0.0, 0.5, 0.1801], ["N", 0.1667, 0.8333, 0.1801], ["N", 0.0, 0.0, 0.1801], ["N", 0.1667, 0.3333, 0.1801], ["N", 0.3333, 0.6667, 0.1801], ["N", 0.3333, 0.1667, 0.1801], ["N", 0.5, 0.5, 0.1801], ["N", 0.6667, 0.8333, 0.1801], ["N", 0.5, 0.0, 0.1801], ["N", 0.6667, 0.3333, 0.1801], ["N", 0.8333, 0.6667, 0.1801], ["N", 0.8333, 0.1667, 0.1801], ["Ga", 0.0, 0.5, 0.222], ["Ga", 0.1667, 0.8333, 0.222], ["Ga", 0.0, 0.0, 0.222], ["Ga", 0.1667, 0.3333, 0.222], ["Ga", 0.3333, 0.6667, 0.222], ["Ga", 0.3333, 0.1667, 0.222], ["Ga", 0.5, 0.5, 0.222], ["Ga", 0.6667, 0.8333, 0.222], ["Ga", 0.5, 0.0, 0.222], ["Ga", 0.6667, 0.3333, 0.222], ["Ga", 0.8333, 0.6667, 0.222], ["Ga", 0.8333, 0.1667, 0.222], ["N", 0.1667, 0.6667, 0.2356], ["N", 0.3333, 1.0, 0.2356], ["N", 0.1667, 0.1667, 0.2356], ["N", 0.3333, 0.5, 0.2356], ["N", 0.5, 0.8333, 0.2356], ["N", 0.5, 0.3333, 0.2356], ["N", 0.6667, 0.6667, 0.2356], ["N", 0.8333, 1.0, 0.2356], ["N", 0.6667, 0.1667, 0.2356], ["N", 0.8333, 0.5, 0.2356], ["N", 0.0, 0.8333, 0.2356], ["N", 1.0, 0.3333, 0.2356], ["H", 0.3333, 1.0, 0.2574], ["H", 0.1667, 0.1667, 0.2574], ["H", 0.3333, 0.5, 0.2574], ["H", 0.5, 0.8333, 0.2574], ["H", 0.6667, 0.6667, 0.2574], ["H", 0.6667, 0.1667, 0.2574], ["H", 0.8333, 0.5, 0.2574], ["H", 0.0, 0.8333, 0.2574], ["H", 1.0, 0.3333, 0.2574], ["O", 0.5882, 0.0881, 0.8666], ["Sc", 0.78, 0.487, 0.6561], ["N", 0.9988, 0.9711, 0.6446], ["Sc", 0.7206, 0.127, 0.8327], ["N", 0.1162, 0.8601, 0.8033], ["O", 0.597, 0.7712, 0.792], ["Tm", 0.6729, 0.5619, 0.7118], ["O", 0.7491, 0.0083, 0.7419], ["O", 0.7404, 0.3542, 0.7364], ["O", 0.0125, 0.4885, 0.9585], ["N", 0.9832, 0.5023, 0.6438], ["O", 0.3558, 0.6806, 0.9568], ["O", 0.3978, 0.437, 0.7882], ["O", 0.9365, 0.9259, 0.8556], ["Sc", 0.2354, 0.4289, 0.8666], ["O", 0.2168, 0.2388, 0.8544], ["O", 0.7479, 0.6764, 0.8659], ["Sc", 0.9436, 0.7857, 0.668], ["N", 0.6949, 0.2967, 0.6377], ["Sc", 0.8785, 0.1188, 0.7789], ["O", 0.0671, 0.1575, 0.9138], ["O", 0.6722, 0.4921, 0.9139], ["O", 0.5869, 0.3968, 0.8588], ["O", 0.3661, 0.1176, 0.8388], ["O", 0.3076, 0.6769, 0.7925], ["Tm", 0.4522, 0.7273, 0.83], ["Sc", 0.3779, 0.9825, 0.8701], ["O", 0.0327, 0.2857, 0.7608], ["N", 0.6869, 0.1284, 0.7872], ["Tm", 0.55, 0.9037, 0.7647], ["O", 0.9015, 0.1718, 0.6366], ["O", 0.9151, 0.9502, 0.7769], ["Sc", 0.4049, 0.3995, 0.667], ["Tm", 0.5177, 0.9009, 0.6713], ["O", 0.3686, 0.8738, 0.9119], ["O", 0.6273, 0.422, 0.8017], ["Tm", 0.1802, 0.6811, 0.9308], ["O", 0.7958, 0.6845, 0.8062], ["O", 0.2583, 0.4771, 0.7351], ["Sc", 0.6324, 0.6873, 0.6569], ["O", 0.7584, 0.0139, 0.9153], ["O", 0.2266, 0.3032, 0.6876], ["O", 0.3339, 0.6875, 0.6663], ["O", 0.8708, 0.8328, 0.9152], ["Tm", 0.7541, 0.3568, 0.7819], ["O", 0.8684, 0.5856, 0.6946], ["Tm", 0.0034, 0.3147, 0.929], ["Sc", 0.3721, 0.5373, 0.9296], ["Sc", 0.7685, 0.5425, 0.8376], ["O", 0.1465, 0.6361, 0.7106], ["N", 0.3445, 0.2115, 0.6436], ["Sc", 0.1417, 0.6517, 0.668], ["O", 0.1909, 0.8468, 0.9589], ["O", 0.9419, 0.3367, 0.7048], ["O", 0.1428, 0.8327, 0.6737], ["O", 0.428, 0.1628, 0.9063], ["O", 0.8011, 0.3532, 0.8451], ["O", 0.509, 0.0018, 0.9619], ["Sc", 0.8558, 0.009, 0.6639], ["Tm", 0.8703, 0.9021, 0.7318], ["Tm", 0.1806, 0.0942, 0.6757], ["N", 0.5003, 0.5106, 0.9581], ["Tm", 0.2302, 0.466, 0.7791], ["Sc", 0.5562, 0.5342, 0.8812], ["N", 0.6629, 0.8697, 0.6424], ["Tm", 0.1446, 0.0171, 0.8353], ["Tm", 0.4248, 0.3318, 0.8279], ["O", 0.8412, 0.6497, 0.9617], ["N", 0.9866, 0.1684, 0.9712], ["Tm", 0.6503, 0.2795, 0.8854], ["O", 0.5588, 0.6977, 0.9095], ["N", 0.4357, 0.8462, 0.7227], ["Sc", 0.6969, 0.6693, 0.9408], ["Sc", 0.5028, 0.3381, 0.9399], ["N", 0.6672, 0.329, 0.9575], ["Tm", 0.8069, 0.879, 0.8182], ["Sc", 0.9693, 0.78, 0.8829], ["Sc", 0.0954, 0.2965, 0.7182], ["O", 0.7236, 0.6726, 0.7495], ["N", 0.6827, 0.1193, 0.6835], ["Sc", 0.966, 0.769, 0.7761], ["O", 0.9495, 0.5578, 0.7698], ["N", 0.1759, 0.49, 0.9066], ["Sc", 0.9885, 0.4904, 0.8727], ["O", 0.653, 0.8976, 0.8444], ["O", 0.3289, 0.8146, 0.8461], ["Tm", 0.5509, 0.8774, 0.9345], ["O", 0.4528, 0.9888, 0.6395], ["O", 0.1266, 0.4959, 0.843], ["N", 0.7938, 0.6583, 0.6389], ["O", 0.7074, 0.8468, 0.9617], ["Sc", 0.8519, 0.2835, 0.6607], ["O", 0.4732, 0.5337, 0.6345], ["O", 0.8573, 0.3523, 0.905], ["Sc", 0.6074, 0.5912, 0.7846], ["Sc", 0.35, 0.6428, 0.7097], ["Tm", 0.7505, 0.8735, 0.882], ["Sc", 0.9067, 0.0057, 0.9376], ["Sc", 0.7494, 0.1792, 0.7225], ["O", 0.3389, 0.0743, 0.6988], ["Sc", 0.9478, 0.5152, 0.727], ["O", 0.001, 0.6393, 0.9056], ["O", 0.9734, 0.6421, 0.8501], ["O", 0.9833, 0.0786, 0.7018], ["Tm", 0.1546, 0.7, 0.8195], ["Tm", 0.5097, 0.1777, 0.6666], ["O", 0.1709, 0.958, 0.8794], ["Sc", 0.2373, 0.1732, 0.8945], ["O", 0.8868, 0.1119, 0.8205], ["O", 0.7846, 0.7887, 0.6903], ["N", 0.4294, 0.5358, 0.8485], ["O", 0.0363, 0.8444, 0.7338], ["Sc", 0.359, 0.0143, 0.941], ["O", 0.584, 0.3988, 0.6795], ["O", 0.5069, 0.5913, 0.6932], ["Sc", 0.8334, 0.4868, 0.9379], ["O", 0.3721, 0.3848, 0.904], ["O", 0.3357, 0.1672, 0.9608], ["Tm", 0.2357, 0.8737, 0.7182]]}, "definitions": "The barrier for holes is the channel's valence edge less the insulator's, and that for electrons is the insulator's conduction edge less the channel's. By our own rule, the glass's valence edge passes over one filled level for every 20 anions, which in oxides usually puts it 0.2 to 0.7 eV under the highest, and with nitrogen can put it further. Its conduction edge passes over up to as many empty levels that are spread over fewer than ten atoms.", "run_times": ["r²SCAN and HSE06 on the channel's crystal in our DFT code (4 atoms): 11 s on 16 vCPUs (Intel Xeon).", "melt, quench and vibrations of the glass with PET-MAD, 6 runs (106 atoms): 1,634 to 2,168 s each on 4 vCPUs (AMD EPYC).", "r²SCAN relaxation of the glass in our DFT code, 6 runs (106 atoms): 230 to 506 s each on 16 vCPUs (Intel Xeon).", "levels of the glass in our DFT code, once with HSE06 and twice with dielectric-dependent PBE0, 6 runs (106 atoms): 268 to 772 s each on 16 vCPUs (AMD EPYC, Intel Xeon).", "melt and quench of the insulator on the channel with PET-MAD, 10 runs (287 atoms): 569 to 1,670 s each on 16 vCPUs (AMD EPYC, Intel Xeon).", "r²SCAN relaxation of the stack in our DFT code, 10 runs (377 atoms): 504 to 1,562 s each on 16 vCPUs (Intel Xeon)."]}